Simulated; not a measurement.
{"formula": "TiCrMn2", "space_group": "P4/mmm", "property": "magnetic ground state among collinear orders", "method": {"name": "r²SCAN", "program": "dft", "known_error": "On metals of V to Ni other than oxides and halides in our tests, it told rightly whether a magnet has a net moment or is an antiferromagnet in 82 of 96, made strong magnets' net moments 14% too large on average, and gave moments to 13 of 22 that have no magnetic order. Its competing phases and elements may have used any of our builds. Put on one zero, their energies agreed within 0.13 meV per atom in nine of ten, but about one magnetic run in fifty ended in another state."}, "notes": ["The moments are spins alone, and a site's is that within a sphere whose radius is about 0.4 of its atom's shortest bond.", "Moments that are too large can reverse the polarisation's sign, as they do in iron.", "r²SCAN puts the magnetic metals Cr, Fe and Co too low in energy beside many of their compounds, so one that has been made can seem unstable, most of all where that element is among its competing phases.", "In our tests r²SCAN made most magnetic metals' net moments too large, a few by over half. A weak moment can be several times too large, and even a large one may not be real.", "r²SCAN's large moments on Mn made several metals' volumes over 5% too large in our tests."], "caution": "Some of these results are doubtful; see the notes after them.", "values": {"magnetic_order": "ferrimagnetic", "kind_of_order_is_decided_in_this_method": true, "net_moment_μB_per_formula_unit": 1.76, "magnetisation_T": 0.36, "site_moments_μB": {"Ti": -1.1, "Cr": -2.91, "Mn": 3.2}, "spin_polarisation_at_fermi_level_percent": -9, "list_of_orders": [{"order": "the ground state's order (spins opposed in all of the Cr–Mn pairs at 2.61 Å, none of the Cr–Cr pairs at 3.01 Å and none of the Mn–Mn pairs at 3.27 Å)", "energy_meV_per_magnetic_atom": 0}, {"order": "spins opposed in all of the Cr–Mn pairs at 2.61 Å, none of the Cr–Cr pairs at 3.01 Å and all of the Mn–Mn pairs at 3.27 Å", "energy_meV_per_magnetic_atom": 66}, {"order": "spins opposed in half of the Cr–Mn pairs at 2.61 Å, none of the Cr–Cr pairs at 3.01 Å and none of the Mn–Mn pairs at 3.27 Å", "energy_meV_per_magnetic_atom": 339}]}, "structure": {"cell": {"a": 3.004, "c": 6.338}, "sites": [["Ti", "1a", 0, 0, 0], ["Cr", "1b", 0, 0, 0.5], ["Mn", "2h", 0.5, 0.5, 0.2606]], "relaxed_in": "r²SCAN", "starting_structure": "a calculated one from the Alexandria database"}, "ground_state": {"method": "r²SCAN", "program": "dft", "energy_above_hull_meV_per_atom": 5}, "notes_on_the_results": {"notes": ["By their coarse meshes of k-points, the list's energies can be several meV off.", "The polarisation is averaged over about 0.1 eV, and is negative since it favours the minority spin.", "Spins are opposed in all of the Cr–Mn pairs at 2.61 Å and in none of the Cr–Cr pairs at 3.00 Å.", "This is the lowest state found from 20 collinear starts. The list's distances and energies, per Cr or Mn atom, are from rougher runs with fewer k-points, on the structure relaxed from parallel spins. Some spins of a parallel start turned over by themselves, so there is no relaxed parallel state to compare with. The list leaves out further states, from +356 up."]}}